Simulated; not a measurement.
{"material": "KSbO₃/Ba₀.₅Pb₀.₅TiO₃ on KSbO₃(001)", "family": "junctions of perovskite oxides", "design": {"substrate": "KSbO3", "face": "001", "first": "KSbO3", "second": "Ba0.5Pb0.5TiO3"}, "method": "PAW at 520 eV. Each layer is relaxed in r²SCAN as a strained bulk crystal. Its band edges are those of a dielectric-dependent hybrid, which is PBE0 with its share of exact exchange set once to the inverse of the layer's electronic permittivity in r²SCAN. r²SCAN adds the shifts from a finer k-mesh and from spin–orbit coupling. The potentials at the atoms of an r²SCAN superlattice line up the two layers, whose middles are held while the interfaces relax, and the barriers are the mean of its two interfaces'.", "check_against_measurements": {"summary": "The barrier for holes was compared with five measured junctions (Schafranek et al., 2011; Treske et al., 2015; Baniecki et al., 2017; Kim et al., 2019; Hoffmann et al., 2026), which are too few for a verdict. Two of the five are photoemission values that their authors think 0.3 and 0.4 eV too small, and two more junctions were left out since laboratories disagree. Its mean error was 0.58 eV in a value, more than the measured values' mean size of 0.34 eV, and 0.43 eV in a change between two junctions, which beats predicting no change (0.73 eV) only through one of the five. Two barriers calculated as 1.1 eV were measured as 0.16 and 0.30 eV, and one calculated as −0.54 eV as 0.15 eV. HSE06, which hadn't been chosen beforehand, did better on the same five, with 0.37 eV in a value and 0.16 eV in a change. The barrier for electrons did worse than predicting no change, with a mean error of 1.2 eV on six junctions, whose values were derived from valence offsets and gaps, or from tunnelling fits that their authors call underestimates (Kim et al., 2017 and 2019; Cho et al., 2021). Alloys and the gaps are unchecked.", "properties": {"barrier for holes": {"bar": "missed, with too few cases, an error in a change of 0.43 eV, against a bar of 0.35 and 0.73 for predicting no change, and an error in a value of 0.58 eV, against a bar of 0.17", "least_change_taken_as_resolved": "0.75 eV"}}, "failed": {"barrier for electrons": "an error in a change of 0.83 eV, against a bar of 0.13 and 0.27 for predicting no change"}}, "no_result": "A layer has next to no gap in r²SCAN, so it has no permittivity to set the hybrid by.", "run_times": ["r²SCAN relaxation of a strained layer in the DFT code, 4 runs (20 atoms): 27 to 49 s each on 16 vCPUs (AMD EPYC, Intel Xeon).", "r²SCAN bands and permittivity of a strained layer in the DFT code, with no result: 6 s on 16 vCPUs (AMD EPYC).", "r²SCAN relaxation of the superlattice (120 atoms): 448 s on 16 vCPUs (Intel Xeon).", "r²SCAN bands and permittivity of a strained layer in the DFT code (20 atoms): 68 s on 16 vCPUs (AMD EPYC)."]}